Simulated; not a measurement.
{"formula": "SrAg2TiF8", "space_group": "P2/m", "property": "spin–orbit splittings at the band edges", "method": {"name": "r²SCAN with spin–orbit coupling", "program": "dft", "known_error": "In our tests on 11 semiconductors with no atom heavier than tellurium, r²SCAN's split-off energies were typically 5% under the measured ones (in Carrier and Wei, arXiv:cond-mat/0403409), while its gaps are usually too narrow, and its spin splittings have had only one test against measurement (Sakano et al., arXiv:1205.3005)."}, "notes": ["The bands, and so the gap, were made self-consistent with spin–orbit coupling, with no atom moved.", "The crystal has an inversion, which with time reversal keeps every level twofold, so no band's spins are split.", "Coordinates of k are in the reciprocal axes of the conventional cell.", "The remaining notes are on the crystal's structure and ground state.", "r²SCAN puts Cu's and Ag's filled d levels too high, so such a compound's gap is typically 1 to 2 eV too narrow, and can close."], "structure": {"cell": {"a": 4.372, "b": 7.307, "c": 5.617, "beta": 95.18}, "sites": [["Ag", "2i", 0, 0.2542, 0], ["Sr", "1g", 0.5, 0, 0.5], ["Ti", "1h", 0.5, 0.5, 0.5], ["F", "2m", 0.0106, 0, 0.2595], ["F", "2n", 0.141, 0.5, 0.2956], ["F", "4o", 0.3763, 0.3069, 0.6942]], "relaxed_in": "r²SCAN", "starting_structure": "a calculated one from the Alexandria database"}, "values": {"r²SCAN_gap_without_the_coupling_eV": 1.92, "r²SCAN_gap_with_the_coupling_eV": 1.87, "valence_top_at": "zone-boundary point k = (0.5, 0, 0)", "conduction_bottom_at": "zone-boundary point k = (0.5, 0, −0.5)", "valence_spin_splitting_meV": 0, "valence_spin_splitting_coefficient_α_eV_Å": 0, "conduction_spin_splitting_meV": 0, "conduction_spin_splitting_coefficient_α_eV_Å": 0}, "ground_state": {"method": "r²SCAN", "program": "dft", "energy_above_hull_meV_per_atom": 64, "magnetic_order": "none"}, "notes_on_the_results": {"notes": ["Without the coupling, neither edge is a threefold level that lies clear of the other bands, so no split-off energy is given."]}, "run_times": {"this_property": ["r²SCAN+SOC single point with band energies (12 atoms, 48 k-points, with a search for the band edges over many further k-points): 10 s on 16 vCPUs (AMD EPYC)."]}}